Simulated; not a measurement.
{"formula": "Mn2FeCr3O8", "space_group": "R-3m", "property": "dielectric response", "method": {"name": "r²SCAN+U (U = 1.7 eV on Mn, 2.5 eV on Fe and 1 eV on Cr) finite displacements for the vibrations and the Born charges, by forces and Berry phases, and HSE06 perturbation theory for the electronic permittivity, at 0 K, in its magnetic order and averaged over that order's domains", "program": "dft", "known_error": "In our tests of this method on magnetic insulators in which HSE06 gave a value, most of them with a U, the electronic permittivity was typically 5% from the measured one (12 crystals, whose mean errors reached 10%), and the static one typically 7% (15, many measured at room temperature, whose mean errors reached 21%)."}, "notes": ["Perturbation theory here doesn't take r²SCAN with spin, so the electronic permittivity is HSE06's, on the same structure.", "The indices and the reflectance, at normal incidence, hold well below the gap and above the vibrations, and the polarisability is by Clausius and Mossotti's relation. A single permittivity is a mean over directions, and the single index and the reflectance follow from the mean electronic permittivity. The principal indices are listed lowest first, and the birefringence is their spread.", "Tensors have x along a and y in the plane of a and b, and a Born tensor is that of the atom at its site's listed position, with a row for each direction of the field. An element's sites are numbered in the structure's order.", "The listed frequencies are harmonic, at Γ and transverse, with each degenerate set given once. Stability away from Γ wasn't calculated.", "The remaining notes are on the crystal's structure and ground state.", "In our tests on oxides, the gap in r²SCAN with a U missed measured ones by 0.5 eV on average, and was about as often too wide as too narrow.", "r²SCAN+U can choose the wrong magnetic order, or give one to a crystal that really has none."], "caution": "The crystal's structure or ground state is in some doubt; see the notes after the results.", "values": {"static_permittivity": 10.8, "electronic_permittivity": 4.66, "ionic_permittivity": 6.18, "refractive_index": 2.16, "principal_refractive_indices": [2.144, 2.166, 2.166], "birefringence": 0.022, "reflectance_below_the_gap": 0.135, "electronic_polarisability_Å3_per_formula_unit": 19.9, "static_permittivity_tensor": [[10.6, 0, 0], [0, 10.6, 0], [0, 0, 11.3]], "electronic_permittivity_tensor": [[4.69, 0, 0], [0, 4.69, 0], [0, 0, 4.6]], "born_charges_e": [{"site": "Mn", "mean": 2.28, "tensor": [[2.23, 0, 0], [0, 2.23, 0], [0, 0, 2.39]]}, {"site": "Fe", "mean": 3.65, "tensor": [[2.98, 0, 0], [0, 2.98, 0], [0, 0, 4.98]]}, {"site": "Cr", "mean": 2.96, "tensor": [[2.32, 0, 0], [0, 4.08, -0.56], [0, -0.61, 2.47]]}, {"site": "O1", "mean": -2.07, "tensor": [[-2.09, 0, 0], [0, -2.09, 0], [0, 0, -2.03]]}, {"site": "O2", "mean": -2.16, "tensor": [[-2.11, -0.06, -0.04], [-0.06, -2.18, 0.02], [0.13, -0.08, -2.18]]}], "infrared_active_frequencies_cm-1": [170, 177, 190, 277, 327, 364, 411, 417, 451, 458, 468, 569, 578, 629], "permittivity_that_each_adds": [0.22, 0.02, 0.43, 0.12, 1.19, 0.1, 0.7, 0.47, 1.83, 0.3, 0.07, 0.47, 0.26, 0.01], "other_optical_frequencies_cm-1": [189, 195, 196, 364, 412, 428, 431, 488, 494, 572, 585, 664], "highest_polar_longitudinal_frequency_cm-1": 685}, "structure": {"cell": {"a": 5.985, "c": 14.698}, "sites": [["Mn", "6c", 0, 0, 0.376], ["Fe", "3a", 0, 0, 0], ["Cr", "9d", 0.5, 0, 0.5], ["O", "6c", 0, 0, 0.2364], ["O", "18h", 0.1497, 0.8503, 0.0891]], "relaxed_in": "r²SCAN+U (U = 1.7 eV on Mn, 2.5 eV on Fe and 1 eV on Cr)", "starting_structure": "a calculated one from the Materials Project"}, "ground_state": {"method": "r²SCAN+U", "program": "dft", "energy_above_hull_meV_per_atom": 3, "magnetic_order": "antiferromagnetic"}, "notes_on_the_results": {"notes": ["Of the 6.18 that the ions add to the mean permittivity, 1.83 comes from the vibration at 451 cm⁻¹ (kinetic energy 69% O and 30% Cr), 1.19 from that at 327 cm⁻¹ (40% Fe, 22% Cr, 20% Mn and 18% O) and 0.70 from that at 411 cm⁻¹ (72% O and 26% Cr). The lowest vibration that adds 0.1 or more is at 170 cm⁻¹ (52% Fe, 35% Cr and 14% O), and adds 0.22. The polar vibrations' mean frequency, weighted by what each adds and taken over inverse squares, is 340 cm⁻¹.", "The lowest optical vibration's kinetic energy is 52% Fe, 35% Cr and 14% O, and the highest one's 100% O.", "The structure's symmetry forbids piezoelectricity.", "For comparison, the crystal was relaxed again and calculated wholly in PBEsol, with a U of 2.8 eV on Cr, 3.5 eV on Fe and 3.9 eV on Mn. Its volume there is 0.3% smaller. Its gap on the k-mesh is then 1.87 eV. That gives a mean electronic permittivity of 5.58 and a static one of 11.8, with the lowest vibration at 162 cm⁻¹. That relaxation, and any run in PBEsol with phonons or Berry phases, count in this record's times, but not in its values.", "The remaining notes are on the crystal's structure and ground state.", "In rougher runs, whose k-points may differ, another magnetic order lies only 2.1 meV per Mn or Fe or Cr atom above the one that is given, and has a gap in r²SCAN+U that is about 0.3 eV narrower.", "In its magnetic order, a distortion strains the crystal by up to 0.4% and shifts atoms by up to 0.02 Å, which is averaged out in the structure that is given."]}, "run_times": {"this_property": ["r²SCAN+U finite-difference Γ-point phonons with their ground state (28 atoms, 63 k-points, spin-polarised): 21 min on 16 vCPUs (Intel Xeon 6975P-C).", "r²SCAN+U single point with Berry-phase polarisation, 22 runs (28 atoms, 75 k-points, spin-polarised): 52 s to 5.5 min each on 4 vCPUs, summing to 60 min.", "r²SCAN+U single point with Berry-phase polarisation, 26 runs (28 atoms, 75 k-points, spin-polarised): 19 s to 2.3 min each on 16 vCPUs, summing to 19 min.", "r²SCAN+U single point with Berry-phase polarisation, 3 runs (28 atoms, 75 k-points, spin-polarised): 5 s each on one H100 GPU, summing to 15 s.", "HSE06 single point (28 atoms, 18 k-points, spin-polarised): 50 s on 16 vCPUs (AMD EPYC).", "HSE06 DFPT permittivity and Born charges with their ground state (28 atoms, 18 k-points, further k-points of its own for the field's response, spin-polarised): 4.1 min on 32 vCPUs (AMD EPYC).", "PBEsol+U single point, 2 runs (28 atoms, spin-polarised): 20 s (32 k-points) and 1.7 min (147 k-points) on 4 vCPUs.", "PBEsol+U relaxation (28 atoms, 32 k-points, spin-polarised, 5 steps): 32 s on 4 vCPUs (AMD EPYC 9R45).", "PBEsol+U single point with band energies (28 atoms, 147 k-points, bands at 87 k-points, spin-polarised): 68 s on 16 vCPUs (AMD EPYC).", "PBEsol+U single point with band energies, 2 runs (28 atoms, 147 k-points, spin-polarised): 65 s (bands at 11 k-points) and 91 s (bands at 15 k-points) on 4 vCPUs (AMD EPYC).", "PBEsol+U DFPT Γ-point phonons, permittivity and Born charges with their ground state (28 atoms, 63 k-points, further k-points of its own for the field's response, spin-polarised): 3.4 min on 16 vCPUs (Intel Xeon 6975P-C).", "Together these used 19 vCPU-hours and 15 s of an H100."]}}